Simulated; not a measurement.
{"formula": "PtSn4", "space_group": "Ccce", "property": "surface energy and work function", "of": {"face": "(0 1 0)", "termination": "2 Sn, with Pt at 1.45 Å beneath it as cut"}, "method": {"name": "r²SCAN on a slab", "program": "dft", "known_error": "In our r²SCAN tests, work functions were 0.2 eV too low on average and up to 0.7 (37 faces of 16 crystals), and five elements' mean surface energies within 21% of measurement; compounds' are untested."}, "notes": ["The surface stress is rough: in our test on one face of a metal, it went from 0.8 to 1.9 N/m with the mesh and the thickness.", "The cut breaks 9.6 Sn–Sn (3.05 Å) bonds per nm², for the two new faces together.", "The slab is bare and stoichiometric. A learned potential (PET-OMat) chose its cut and starting positions, from which r²SCAN relaxed it. A reconstruction may have been missed, and no other thickness was tried.", "The values leave out spin–orbit coupling.", "The remaining notes are on the crystal's structure and ground state.", "r²SCAN puts grey tin, the reference for Sn, about 0.1 eV per atom too far below white tin, the metal (against the real difference in Mehl et al., arXiv:2010.07168). So a metal's formation energy can be about 0.1 eV too high for each Sn atom, as our fit to measured intermetallics also finds, with a wide scatter. That changes its energy above the hull only where elemental Sn is a competing phase."], "structure": {"origin_choice": 2, "cell": {"a": 6.465, "b": 11.516, "c": 6.433}, "sites": [["Pt", "4a", 0, 0.25, 0.25], ["Sn", "16i", 0.1679, 0.1241, 0.5848]], "relaxed_in": "r²SCAN", "starting_structure": "a measured one from the Crystallography Open Database", "slab": {"atoms": 30, "thickness_A": 17.3, "surface_cell": {"a": 6.46, "b": 6.43, "gamma": 90.0}}}, "values": {"surface_energy_J_per_m2": 0.44, "work_function_eV": 4.2, "tensile_surface_stress_averaged_over_directions_N_per_m": -0.9, "outer_atoms_move_out_from_slab_middle_A": {"Sn": -0.07}}, "measured": ["Measured on PtSn4 (orthorhombic PtSn4, Ccce): work function 4.7 eV (film, (010) face, photoemission secondary electron cut-off)."], "ground_state": {"method": "r²SCAN", "program": "dft", "energy_above_hull_meV_per_atom": 43, "magnetic_order": "none"}, "run_times": {"this_property": ["The learned potential PET-OMat, first guess at the structure, which DFT may not use (10 atoms): 11 s on 4 vCPUs (Intel Xeon).", "The learned potential PET-OMat, screening and relaxations of candidate slabs, 3 runs (at most 112 atoms): from 49 s (1 face) to 6.3 min (14 faces) on 16 vCPUs, summing to 8.3 min.", "r²SCAN relaxation in a fixed cell, 3 runs (36 k-points, cell with vacuum): from 97 s (20 atoms, 4 steps) to 9.5 min (30 atoms, 9 steps) on 16 vCPUs (AMD EPYC), summing to 15 min.", "r²SCAN single point, 6 runs: from 20 s (10 atoms, 891 k-points) to 81 s (30 atoms, 81 k-points, cell with vacuum) on 16 vCPUs, summing to 4.2 min.", "Together these used 7.4 vCPU-hours.", "These runs were for 3 cuts of its faces together."]}}